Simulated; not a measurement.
{"formula": "Fe2O(PO4)", "space_group": "Pnma", "property": "band gap", "method": {"name": "HSE06, without phonons or spin–orbit coupling", "program": "dft", "known_error": "In our tests on 44 magnetic insulators of 3d metals, HSE06 missed the measured gap, mostly an edge of absorption, by 0.7 eV on average, and was usually too wide."}, "notes": ["HSE06's band edges were sought on its k-mesh, at points where the ground state's bands lie at or near their edges, and where its own levels pointed to a narrower gap. So a place that symmetry doesn't fix is usually taken from those bands, and is only rough.", "Coordinates of k are in the reciprocal axes of the conventional cell.", "The remaining notes are on the crystal's structure and ground state.", "r²SCAN+U can choose the wrong magnetic order, or give one to a crystal that really has none."], "values": {"band_gap_eV": 1.97, "gap_type": "indirect, but nearly direct", "valence_top_at": "Γ", "conduction_bottom_at": "near k = (0.5, 0.28, 0.48)", "least_direct_gap_eV": 1.99, "least_direct_gap_at": "Γ", "sizes_of_the_largest_moments_within_atomic_spheres_μB": {"Fe": 3.93}}, "measured": ["Measured: ordered moment 4.22 μB (for Fe, the larger of two iron sites, at 12.1 K)."], "structure": {"cell": {"a": 7.473, "b": 6.427, "c": 7.461}, "sites": [["Fe", "4a", 0, 0, 0], ["Fe", "4c", 0.1612, 0.25, 0.2883], ["P", "4c", 0.3782, 0.25, 0.8726], ["O", "4c", 0.0509, 0.25, 0.5211], ["O", "4c", 0.213, 0.25, 0.9983], ["O", "4c", 0.4019, 0.25, 0.3629], ["O", "8d", 0.1328, 0.5583, 0.249]], "relaxed_in": "r²SCAN+U (U = 2.5 eV on Fe)", "starting_structure": "a calculated one from the Open Quantum Materials Database"}, "ground_state": {"method": "r²SCAN+U", "program": "dft", "energy_above_hull_meV_per_atom": 1, "band_gap_eV": 1.41, "magnetic_order": "antiferromagnetic"}, "run_times": {"this_property": ["HSE06 single point with band energies (32 atoms, 36 k-points, bands at 8 k-points, spin-polarised): 2.7 min on 16 vCPUs (AMD EPYC)."]}}